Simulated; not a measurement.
{"formula": "GaAl2VO6", "space_group": "R3", "property": "band gap and magnetic moments under pressure", "method": {"name": "r²SCAN+U (U = 1 eV on V), from cells of slightly less and more volume with the shape and atoms relaxed, at 0 K", "program": "dft", "known_error": "In our tests of r²SCAN on nine mostly stiff crystals without moments, the gap's dE/d ln V was on average 1.0 eV from the measured one and its dE/dP 7 meV per GPa, though a soft crystal's error per GPa can be many times that, and those tests say nothing of a magnet's slopes."}, "notes": ["The remaining notes are on the crystal's structure and ground state.", "In our tests on oxides, the gap in r²SCAN with a U missed measured ones by 0.5 eV on average, and was about as often too wide as too narrow.", "r²SCAN+U can choose the wrong magnetic order, or give one to a crystal that really has none."], "caution": "Some of these results are doubtful; see the notes after them.", "values": {"gap_slope_with_pressure_meV_per_GPa": -1.2, "gap_slope_with_log_volume_eV": 0.29, "least_direct_gap_slope_with_log_volume_eV": 0.56, "log_moment_slope_with_log_volume": 0.11, "hydrostatic_bulk_modulus_GPa": 238}, "structure": {"cell": {"a": 4.907, "c": 13.226}, "sites": [["Ga", "3a", 0, 0, 0], ["Al", "3a", 0, 0, 0.2067], ["Al", "3a", 0, 0, 0.71], ["V", "3a", 0, 0, 0.5021], ["O", "9b", 0.0366, 0.6849, 0.2761], ["O", "9b", 0.0447, 0.353, 0.7755]], "relaxed_in": "r²SCAN+U (U = 1 eV on V)", "starting_structure": "a calculated one from the Alexandria database"}, "ground_state": {"method": "r²SCAN+U", "program": "dft", "energy_above_hull_meV_per_atom": 38, "band_gap_eV": 1.74, "magnetic_order": "antiferromagnetic"}, "notes_on_the_results": {"notes": ["With 2% less and more volume (steps of 0.02 in ln V), and the shape and atoms relaxed, in the same magnetic order, the pressure changes by +4.95 and −4.57 GPa, which is a bulk modulus of 238 GPa. Each 1% of volume changes a by 0.30% and c by 0.40%.", "The r²SCAN+U gap changes by −6 meV when squeezed and by +6 meV when stretched, so dE/d ln V is 0.29 eV and dE/dP is −1.2 meV per GPa.", "The least direct gap changes by −11 meV when squeezed and by +11 meV when stretched, so its dE/d ln V is 0.56 eV and its dE/dP is −2.3 meV per GPa.", "The integral of the spin density's size, which is 0.21 μB per atom, changes by −0.22% when squeezed and by +0.23% when stretched, so d ln m/d ln V is 0.11.", "A slope of under 1 eV in the volume is within the method's error, so even its sign is unsure."]}, "run_times": {"this_property": ["r²SCAN+U relaxation in a fixed cell, 9 runs (20 atoms, 210 k-points, spin-polarised): from 52 s (2 steps) to 89 s (5 steps) on 16 vCPUs (AMD EPYC), summing to 12 min.", "r²SCAN+U single point with band energies, 3 runs (20 atoms, 210 k-points, bands at 73 k-points, spin-polarised): 31 to 39 s each on 16 vCPUs (AMD EPYC), summing to 1.7 min.", "Together these used 3.5 vCPU-hours."]}}